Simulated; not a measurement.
{"material": "amorphous Ge₅₉Ba₂₂Al₁₃Ti₆ oxide", "family": "optical oxide films and glasses", "design": {"base": "Ge", "second": "Ti", "second_percent": 6, "third": "Al", "third_percent": 13, "fourth": "Ba", "fourth_percent": 22}, "nominal_atomic_percent": {"Al": 4.79, "Ba": 8.1, "Ge": 21.73, "O": 63.17, "Ti": 2.21}, "method": "One cell of this glass, which learned potentials quenched from the melt and DFT then relaxed. One cell's values scatter about the glass's. Springs kept the hot anions from pairing. So fast a quench leaves more disorder than a real glass has, and the composition may really crystallise or unmix. VASP then calculated the cells in r²SCAN+rVV10 at one k-point, without spin. A cell counts as relaxed if no force is over 0.15 eV/Å. A learned potential proposes how the ions follow a strain or a field, and directions in which it slides are pinned. That can leave one cell's modulus a fifth too high. The moduli are Voigt's averages, an upper bound. Neighbours are counted within 1.32 times the cation's usual distance to its three nearest anions, and their means are over the cations. The mean bond length averages each kind of bond's median. The formation energy is from the elements' crystals and molecules, whose runs had their own cutoff and k-meshes, with no correction. The electrons' responses are plain r²SCAN's. The spectrum is of independent electrons on a finer mesh, with the empty bands raised by HSE06's shift. Tauc's line is fitted where α is 30,000 to 200,000 per cm, and no gap is given where it ends well below the cells' lowest transitions. The index is at 633 nm, from ε∞ in a finite field, with that spectrum's dispersion.", "check_against_measurements": {"summary": "Against measurements on dense films and bulk glasses of oxides and oxynitrides, this method's mean error, and its root-mean-square error in a change, were: density 1% low and 5% (45 cases); Young's modulus 18% low and 21% (29 cases); index 1% high and 3% (34 cases); dielectric constant κ 3% low and 37% (76 cases); Tauc gap 13% low and 23% (31 cases, and 1 with no value). Over amorphous materials of all sorts, they were 1% high and 2% for 50 bond lengths, and 1% high and 13% for 53 coordination numbers. No formation energy or thermal conductivity was compared.", "properties": {"density": {"bar": "met", "least_change_taken_as_resolved": "12%"}, "Young's modulus": {"bar": "missed, with an error in a change of 21% (23% among films), against a bar of 11% and 64% for predicting no change", "least_change_taken_as_resolved": "26%"}, "refractive index": {"bar": "missed, with an error in a change of 4.1% among films, against a bar of 3.5% and 19% for predicting no change", "least_change_taken_as_resolved": "7%"}, "dielectric constant κ": {"bar": "missed, with an error in a change of 37% (45% among films), against a bar of 15% and 90% for predicting no change", "least_change_taken_as_resolved": "57%"}, "Tauc gap": {"bar": "missed, with an error in a change of 23%, against a bar of 9% and 39% for predicting no change", "least_change_taken_as_resolved": "26%"}, "mean bond length": {"bar": "missed, with an error in a change of 2.7% among films, against a bar of 2% and 22% for predicting no change", "least_change_taken_as_resolved": "4%"}, "mean coordination number": {"bar": "missed, with an error in a change of 13% (15% among films), against a bar of 10% and 69% for predicting no change", "least_change_taken_as_resolved": "17%"}}}, "atoms_in_the_cell": {"Al": 4, "Ba": 8, "Ge": 22, "O": 64, "Ti": 3}, "density_g_per_cm3": 4.424, "youngs_modulus_gpa": 63.817, "mean_coordination": 5.243, "mean_bond_length_angstrom": 2.188, "formation_energy_ev_per_atom": -2.335, "static_dielectric_constant": 10.529, "refractive_index": 1.772, "tauc_gap_ev": 4.918, "bulk_modulus_gpa": 51.521, "shear_modulus_gpa": 24.667, "electronic_dielectric_constant": 3.062, "hse06_gap_between_levels_at_gamma_ev": 4.132, "failures": [], "structure_from_the_learned_potential": {"cubic_cell_side_angstrom": 11.442, "positions_angstrom": {"Al": [[6.833, 10.509, 5.729], [1.169, 7.585, 10.369], [10.966, 0.392, 7.812], [5.41, 3.084, 3.289]], "Ba": [[5.052, 6.729, 0.144], [7.748, 1.102, 9.429], [11.353, 9.482, 5.084], [4.183, 8.107, 4.675], [9.528, 6.636, 7.68], [11.308, 5.797, 4.073], [3.312, 3.739, 5.882], [8.77, 2.736, 1.781]], "Ge": [[0.32, 2.107, 5.094], [4.323, 1.765, 8.562], [3.595, 8.58, 8.803], [0.95, 1.582, 0.299], [7.966, 8.011, 4.342], [11.394, 8.577, 1.552], [7.669, 9.559, 1.699], [9.167, 1.067, 5.265], [10.127, 11.045, 0.654], [9.715, 4.465, 10.577], [10.391, 3.35, 7.568], [6.767, 8.863, 8.357], [5.824, 5.84, 7.371], [3.017, 11.023, 10.457], [2.127, 3.223, 2.63], [7.328, 5.373, 2.955], [1.2, 4.578, 0.018], [2.315, 0.15, 6.602], [7.6, 3.757, 5.702], [9.089, 7.087, 0.682], [1.954, 6.749, 6.764], [3.315, 4.852, 9.137]], "O": [[1.92, 1.733, 1.759], [7.15, 4.71, 7.145], [2.269, 6.136, 5.173], [0.606, 6.011, 10.722], [6.777, 6.888, 3.59], [1.184, 8.526, 2.882], [1.418, 0.1, 10.973], [8.392, 5.605, 1.59], [9.351, 7.384, 5.116], [10.172, 11.041, 10.358], [3.445, 10.478, 2.9], [11.393, 8.251, 9.298], [10.168, 10.292, 7.92], [7.519, 8.052, 0.759], [6.783, 8.819, 5.294], [8.303, 4.454, 4.118], [10.465, 4.47, 8.927], [3.681, 3.331, 3.339], [1.218, 0.543, 7.909], [3.625, 9.94, 0.21], [10.999, 10.29, 1.957], [10.17, 1.978, 4.094], [8.493, 3.261, 10.725], [1.252, 2.937, 10.708], [2.879, 7.501, 9.944], [5.477, 11.112, 4.82], [8.397, 11.003, 5.043], [6.721, 10.378, 7.498], [9.966, 8.72, 0.14], [5.297, 8.694, 9.329], [6.006, 3.398, 4.915], [5.691, 1.496, 2.621], [4.084, 0.921, 10.106], [4.804, 5.888, 6.039], [2.881, 10.157, 8.92], [6.863, 7.276, 7.606], [0.334, 7.318, 6.59], [5.934, 2.225, 8.419], [2.253, 10.041, 5.913], [10.019, 1.804, 8.295], [2.118, 5.459, 7.989], [9.433, 4.169, 6.351], [0.395, 3.178, 6.543], [0.95, 3.369, 3.943], [1.718, 4.664, 1.726], [10.752, 0.65, 6.016], [6.094, 10.003, 2.206], [3.304, 3.214, 8.508], [8.65, 9.029, 3.053], [3.303, 7.882, 7.236], [8.377, 11.068, 1.031], [3.022, 4.88, 10.844], [10.72, 1.288, 0.842], [10.464, 7.091, 1.892], [1.276, 8.608, 0.37], [7.977, 2.025, 6.076], [8.25, 8.824, 9.29], [1.83, 1.226, 5.18], [4.945, 5.587, 8.93], [9.143, 6.174, 10.587], [6.117, 4.344, 2.253], [10.798, 4.174, 0.495], [3.821, 0.949, 7.072], [3.796, 7.813, 2.023]], "Ti": [[5.096, 11.272, 3.088], [10.031, 9.388, 9.513], [2.777, 9.165, 1.745]]}}, "structure_relaxed_by_dft": {"cubic_cell_side_angstrom": 11.424, "positions_angstrom": {"Al": [[6.804, 10.523, 5.739], [1.184, 7.573, 10.368], [10.967, 0.381, 7.831], [5.406, 3.092, 3.266]], "Ba": [[5.068, 6.571, 0.188], [7.728, 1.133, 9.416], [11.317, 9.484, 5.075], [4.165, 8.093, 4.66], [9.502, 6.612, 7.666], [11.291, 5.806, 4.077], [3.302, 3.727, 5.863], [8.695, 2.68, 1.766]], "Ge": [[0.329, 2.098, 5.091], [4.311, 1.768, 8.545], [3.608, 8.542, 8.815], [0.9, 1.571, 0.285], [7.936, 8.023, 4.354], [11.409, 8.586, 1.574], [7.631, 9.556, 1.705], [9.158, 1.052, 5.266], [10.095, 10.969, 0.606], [9.697, 4.471, 10.576], [10.403, 3.337, 7.575], [6.759, 8.85, 8.352], [5.813, 5.821, 7.349], [2.996, 11.007, 10.438], [2.115, 3.209, 2.625], [7.329, 5.378, 2.945], [1.187, 4.563, 0.025], [2.334, 0.125, 6.582], [7.618, 3.751, 5.688], [9.075, 7.107, 0.671], [1.941, 6.75, 6.753], [3.287, 4.838, 9.112]], "O": [[1.875, 1.719, 1.754], [7.167, 4.716, 7.126], [2.26, 6.127, 5.161], [0.597, 6.016, 10.74], [6.758, 6.889, 3.591], [1.212, 8.511, 2.9], [1.385, 0.081, 10.947], [8.372, 5.619, 1.562], [9.328, 7.395, 5.124], [10.133, 11.05, 10.275], [3.438, 10.456, 2.928], [11.402, 8.23, 9.28], [10.178, 10.25, 7.863], [7.501, 8.063, 0.741], [6.741, 8.833, 5.302], [8.322, 4.455, 4.096], [10.467, 4.467, 8.929], [3.68, 3.315, 3.32], [1.241, 0.52, 7.902], [3.638, 9.955, 0.224], [11.002, 10.301, 1.949], [10.156, 1.951, 4.076], [8.442, 3.291, 10.702], [1.235, 2.924, 10.675], [2.895, 7.455, 9.955], [5.463, 11.155, 4.829], [8.391, 10.959, 5.062], [6.706, 10.383, 7.509], [9.965, 8.784, 0.136], [5.305, 8.678, 9.35], [6.026, 3.402, 4.881], [5.707, 1.509, 2.59], [4.069, 0.923, 10.094], [4.797, 5.866, 6.007], [2.868, 10.114, 8.915], [6.845, 7.267, 7.59], [0.324, 7.327, 6.563], [5.912, 2.279, 8.413], [2.274, 9.991, 5.892], [10.02, 1.791, 8.314], [2.081, 5.452, 7.975], [9.439, 4.133, 6.336], [0.425, 3.174, 6.545], [0.957, 3.374, 3.955], [1.723, 4.665, 1.732], [10.746, 0.673, 6.034], [6.064, 10.0, 2.246], [3.255, 3.197, 8.477], [8.629, 9.032, 3.054], [3.319, 7.852, 7.239], [8.344, 11.053, 1.014], [3.012, 4.848, 10.83], [10.652, 1.264, 0.808], [10.447, 7.111, 1.882], [1.296, 8.609, 0.371], [7.954, 2.004, 6.076], [8.256, 8.798, 9.262], [1.846, 1.211, 5.164], [4.929, 5.562, 8.909], [9.14, 6.195, 10.556], [6.092, 4.368, 2.236], [10.778, 4.154, 0.515], [3.845, 0.922, 7.057], [3.823, 7.796, 2.003]], "Ti": [[5.069, 11.283, 3.103], [10.033, 9.37, 9.461], [2.801, 9.154, 1.746]]}}, "run_times": ["melt and quench on the learned potential PET-MAD-S 1.6 (with VASP's single points, to correct its pressure), 6 runs (98 to 103 atoms): 8,155 to 11,718 s each on 4 vCPUs (AMD EPYC).", "r²SCAN+rVV10 relaxation in VASP, 6 runs (98 to 103 atoms): 1,591 to 5,415 s each on 16 vCPUs (AMD EPYC).", "r²SCAN response to a field in VASP, 4 runs (98 to 103 atoms): 2,145 to 3,955 s each on 16 vCPUs (AMD EPYC, Intel Xeon).", "r²SCAN+rVV10 force constants in VASP, 4 runs (98 to 103 atoms): 1,260 to 2,560 s each on 16 vCPUs (AMD EPYC, Intel Xeon).", "r²SCAN+rVV10 elastic constants in VASP, 6 runs (98 to 103 atoms): 1,905 to 5,343 s each on 16 vCPUs (AMD EPYC, Intel Xeon).", "HSE06 levels in VASP, 4 runs (98 to 103 atoms): 334 to 547 s each on 16 vCPUs (AMD EPYC, Intel Xeon).", "r²SCAN optical spectrum in VASP, 4 runs (98 to 103 atoms): 1,056 to 2,341 s each on 16 vCPUs (AMD EPYC, Intel Xeon)."]}